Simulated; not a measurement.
{"series": "Loss of Me from MMeCl as a radical, in the gas", "what_changes": "the central atom, M", "about": "These values are gathered from the members' own records, and the series may have further members that aren't given here. A pair of members is compared in the methods that have both. The methods disagree on it if two put it in opposite orders, each by more than any stated margin, and it's otherwise too close to tell if one is within that margin. Signs are counted likewise. A percentage is null where the mean size is within the margin. Agreement between methods doesn't show that they're right.", "quantities": [{"quantity": "the reaction's enthalpy at 298 K, in kJ/mol", "methods_and_checks": ["Single points, in Gaussian bases, on PBE0-D3(BJ) structures, with shared vibrational and spin–orbit terms. CCSD(T) is in a triple-zeta basis, with MP2's correction to quadruple zeta. A member may never have been made. The check that follows covers only the members that are marked as within it. On 36 measured main-group bond enthalpies (nearly all to H, halogens or alkyls, and none of them to Ga or In), ωB97M-V is off by a mean of 10 kJ/mol (3.1%), and passes the marks that were set beforehand."], "members": [{"member": "MgMeCl", "ωB97M-V": 278.4, "PBE0-D3(BJ)": 254.8, "r²SCAN-D4": 242.9, "ωB97M(2)": 262.5, "CCSD(T)": 267.6}, {"member": "ZnMeCl", "note": "Bonds like this one missed the check: ωB97M-V puts the first bonds of ZnEt2, CdMe2 and HgMe2 15 to 26% over their measured values, and CCSD(T) is high too.", "ωB97M-V": 317.0, "PBE0-D3(BJ)": 304.1, "r²SCAN-D4": 295.5, "ωB97M(2)": 319.8, "CCSD(T)": 327.0}, {"member": "SeMeCl", "note": "It's within the check.", "ωB97M-V": 256.5, "PBE0-D3(BJ)": 255.8, "r²SCAN-D4": 239.7, "ωB97M(2)": 264.1, "CCSD(T)": 257.6}, {"member": "TeMeCl", "note": "It's within the check. TeCl has a degenerate ground state, whose spin–orbit lowering (about 22 kJ/mol to first order) is treated only roughly, and may be missed in part or wholly. Every method shares that error.", "ωB97M-V": 218.1, "PBE0-D3(BJ)": 218.5, "r²SCAN-D4": 201.6, "ωB97M(2)": 226.2, "CCSD(T)": 220.9}], "agreement": {"margin": 4.0, "all methods": {"on_each_member's_sign": {"agree": 4, "disagree": 0}, "on_each_pair's_order": {"agree": 5, "disagree": 0, "too_close_to_tell": 1}}, "PBE0-D3(BJ) against ωB97M-V": {"on_each_member's_sign": {"agree": 4, "disagree": 0}, "on_each_pair's_order": {"agree": 5, "disagree": 0, "too_close_to_tell": 1}, "mean_difference": -9.2, "mean_absolute_difference_as_percent_of_the_mean_size": 3.5, "mean_absolute_difference_in_changes_between_members_as_percent_of_their_mean_size": 26.4}, "r²SCAN-D4 against ωB97M-V": {"on_each_member's_sign": {"agree": 4, "disagree": 0}, "on_each_pair's_order": {"agree": 5, "disagree": 0, "too_close_to_tell": 1}, "mean_difference": -22.6, "mean_absolute_difference_as_percent_of_the_mean_size": 8.4, "mean_absolute_difference_in_changes_between_members_as_percent_of_their_mean_size": 19.4}, "ωB97M(2) against ωB97M-V": {"on_each_member's_sign": {"agree": 4, "disagree": 0}, "on_each_pair's_order": {"agree": 5, "disagree": 0, "too_close_to_tell": 1}, "mean_difference": 0.65, "mean_absolute_difference_as_percent_of_the_mean_size": 3.2, "mean_absolute_difference_in_changes_between_members_as_percent_of_their_mean_size": 24.1}, "CCSD(T) against ωB97M-V": {"on_each_member's_sign": {"agree": 4, "disagree": 0}, "on_each_pair's_order": {"agree": 6, "disagree": 0}, "mean_difference": 0.775, "mean_absolute_difference_as_percent_of_the_mean_size": 2.3, "mean_absolute_difference_in_changes_between_members_as_percent_of_their_mean_size": 20.1}}}, {"quantity": "the length of the bond that breaks, in Å", "methods_and_checks": ["Relaxed in PBE0-D3(BJ), in the DFT code. On 33 measured gas-phase bond lengths, PBE0-D3(BJ) is off by a mean of 0.009 Å (0.5%), and passes the marks that were set beforehand."], "members": [{"member": "MgMeCl", "PBE0-D3(BJ)": 2.066}, {"member": "ZnMeCl", "PBE0-D3(BJ)": 1.91}, {"member": "SeMeCl", "PBE0-D3(BJ)": 1.932}, {"member": "TeMeCl", "PBE0-D3(BJ)": 2.126}]}]}